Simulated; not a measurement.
{"formula": "SbSe2", "space_group": "Cm", "property": "Bader charges", "method": {"name": "r²SCAN+rVV10, with Bader's analysis of the density", "program": "our DFT code", "known_error": "In our tests on over 100 crystals, our DFT code's and VASP's mean charges of an element differed by 0.01 e in the median, and by about 0.3 e at most, in perchlorates, where our DFT code's match a calculation with all the electrons."}, "notes": ["Sites are numbered by element in the order of the structure's list, and are given only where an element's atoms differ by 0.05 e or more.", "A Bader charge is not an oxidation state: in a salt it's usually smaller, and in an alloy it also counts how the atoms share the space.", "Our own script averages the atoms' charges, and gives any maximum of the density on a bond between two like atoms of a non-metal or metalloid to those atoms.", "The values leave out spin–orbit coupling.", "The remaining notes are on the crystal's structure and ground state.", "Without spin–orbit coupling, a narrow gap in r²SCAN+rVV10 of a compound of Sb, Te, Hg or Tl can be too wide as well as too narrow."], "structure": {"cell": {"a": 10.598, "b": 4.176, "c": 7.743, "beta": 102.33}, "sites": [["Sb", "2a", 0, 0, 0], ["Sb", "2a", 0.2221, 0, 0.6346], ["Se", "2a", 0.2415, 0, 0.9942], ["Se", "2a", 0.474, 0, 0.729], ["Se", "2a", 0.5344, 0, 0.2668], ["Se", "2a", 0.7574, 0, 0.3988]], "relaxed_in": "r²SCAN+rVV10", "starting_structure": "a calculated one from the Alexandria database"}, "values": {"mean_charges_e": {"Sb": 0.99, "Se": -0.49}, "charges_of_unlike_sites_e": {"Sb1": 1.01, "Sb2": 0.96, "Se1": -0.67, "Se2": -0.68, "Se3": -0.33, "Se4": -0.29}, "mean_basin_volumes_Å3": {"Sb": 24.4, "Se": 29.6}}, "ground_state": {"method": "r²SCAN+rVV10", "program": "our DFT code", "energy_above_hull_meV_per_atom": 87, "magnetic_order": "none"}, "notes_on_the_results": {"notes": ["The remaining notes are on the crystal's structure and ground state.", "The crystal lies 87 meV per atom above another structure of this formula, one built by analogy with a form of BiSe₂, in space group C2/m, whose strongest bonds, judged by their lengths, form layers."]}, "run_times": {"this_property": ["Our DFT code, r²SCAN+rVV10 single point with Bader charges (6 atoms, 240 k-points): 29 s on 4 vCPUs (AMD EPYC)."]}}